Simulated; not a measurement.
{"formula": "Sr14Al8Bi3", "space_group": "R-3", "property": "relaxed structure and formation energy", "method": {"name": "r²SCAN", "program": "dft", "known_error": "On alloys and other crystals with few anions or none in our tests, it missed measured formation enthalpies by 0.05 eV per atom and volumes by 1.5% on average. Its competing phases and elements may have used any of our builds. Put on one zero, their energies agreed within 0.13 meV per atom in nine of ten, but about one magnetic run in fifty ended in another state."}, "notes": ["A learned potential took the relaxation's first steps, and DFT finished it. No distortion of lower symmetry was looked for, except any that an order of spins or orbitals brings, so the crystal may be unstable against one.", "The values with spin–orbit coupling rest on a further run, with no atom moved and the spins started along c. All the others leave it out.", "The hull is built from a list of measured and predicted phases of these elements, in the same method. Most of those were relaxed by a learned potential and then loosely by DFT, which in a few left the potential's cell as it was.", "Without spin–orbit coupling, which lowers free atoms of Tl, Pb, Bi and Po, the cohesive energy is too high.", "The states at the Fermi level are averaged over about 0.1 eV.", "A label such as Sr1 counts that element's sites, in the structure's order.", "The formation energy is relative to fcc Sr (ferromagnetic in r²SCAN, unlike the real metal; the moments lower that metal by about 8 meV per Sr atom), fcc Al and rhombohedral Bi.", "Our list of phases has no other structure of this formula, so none was compared."], "caution": "Some of these results are doubtful; see the notes after them.", "structure": {"cell": {"a": 12.092, "c": 41.33}, "sites": [["Sr", "3a", 0, 0, 0], ["Sr", "3b", 0, 0, 0.5], ["Sr", "6c", 0, 0, 0.0945], ["Sr", "18f", 0.0046, 0.3689, 0.7892], ["Sr", "18f", 0.0063, 0.7215, 0.7882], ["Sr", "18f", 0.0218, 0.5084, 0.302], ["Sr", "18f", 0.104, 0.8848, 0.2898], ["Al", "6c", 0, 0, 0.2214], ["Al", "6c", 0, 0, 0.3577], ["Al", "18f", 0.0036, 0.8726, 0.1669], ["Al", "18f", 0.0631, 0.9166, 0.4139], ["Bi", "18f", 0.0559, 0.5306, 0.6159]], "relaxed_in": "r²SCAN", "before_relaxation": {"source": "a guess, made by putting other elements into another crystal's structure, and relaxing or resizing it with learned potentials", "space_group": "R-3", "cell": {"a": 12.118, "c": 40.983}, "sites": [["Sr", "3a", 0, 0, 0], ["Sr", "3b", 0, 0, 0.5], ["Sr", "6c", 0, 0, 0.0956], ["Sr", "18f", 0.0012, 0.3691, 0.7888], ["Sr", "18f", 0.0095, 0.724, 0.7877], ["Sr", "18f", 0.0218, 0.5069, 0.3011], ["Sr", "18f", 0.1018, 0.886, 0.2895], ["Al", "6c", 0, 0, 0.2225], ["Al", "6c", 0, 0, 0.3581], ["Al", "18f", 0.0089, 0.8745, 0.1679], ["Al", "18f", 0.0616, 0.9141, 0.4138], ["Bi", "18f", 0.0557, 0.5327, 0.6164]]}}, "values": {"formation_energy_eV_per_atom": -0.525, "energy_above_hull_meV_per_atom": 0, "cohesive_energy_eV_per_atom": 2.95, "band_gap_eV": 0.0, "states_at_fermi_level_per_eV_per_atom": 0.3, "unenhanced_sommerfeld_coefficient_mJ_per_K2_per_mol_of_atoms": 0.7, "density_g_per_cm3": 3.94, "volume_Å3_per_atom": 34.89, "magnetic_order": "ferromagnetic", "kind_of_order_is_decided_in_this_method": false, "net_moment_μB_per_formula_unit": 0.51, "formation_energy_with_spin_orbit_eV_per_atom": -0.516, "band_gap_with_spin_orbit_eV": 0.0, "states_at_fermi_level_with_spin_orbit_per_eV_per_atom": 0.3, "dimensions_of_bonding": 3, "is_polar": false, "nearest_neighbours_Å": {"Al–Al": 2.66, "Sr–Al": 3.28, "Sr–Bi": 3.42}, "neighbours": {"Sr1": "6 Bi at 3.58 Å and 8 Sr (2 at 3.91 and 6 at 3.94 Å)", "Sr2": "6 Al at 3.88 Å and 6 Sr at 4.30 Å", "Sr3": "3 Al at 3.37 Å, 3 Bi at 3.42 Å and 4 Sr (1 at 3.91 and 3 at 3.97 Å)", "Sr4": "5 Al at 3.37 to 4.29 Å, 1 Bi at 3.67 Å and 8 Sr at 3.73 to 4.30 Å", "Sr5": "5 Al at 3.36 to 3.50 Å, 1 Bi at 3.54 Å and 5 Sr at 3.73 to 4.25 Å", "Sr6": "3 Al (1 at 3.28, 1 at 3.37 and 1 at 3.60 Å), 3 Bi (1 at 3.47 and 2 at 3.49 Å) and 6 Sr at 3.94 to 4.30 Å", "Sr7": "2 Bi at 3.47 and 3.64 Å, 3 Al (1 at 3.51, 1 at 3.63 and 1 at 3.64 Å) and 9 Sr at 3.75 to 4.32 Å", "Al1": "3 Al at 2.74 Å and 6 Sr (3 at 3.43 and 3 at 3.64 Å)", "Al2": "3 Al at 2.79 Å and 6 Sr (3 at 3.28 and 3 at 3.63 Å)", "Al3": "3 Al (2 at 2.71 and 1 at 2.74 Å) and 7 Sr at 3.36 to 3.93 Å", "Al4": "3 Al (2 at 2.66 and 1 at 2.79 Å) and 6 Sr at 3.37 to 3.88 Å", "Bi": "9 Sr at 3.42 to 3.67 Å"}, "lowest_mixture_of_other_formulas": [{"formula": "Sr8Al7", "space_group": "P2_13", "share_of_atoms": 0.65, "formation_energy_eV_per_atom": -0.244, "structure_is_from": "the Materials Project"}, {"formula": "Sr5Bi3", "space_group": "P6_3/mcm", "share_of_atoms": 0.32, "formation_energy_eV_per_atom": -1.086, "structure_is_from": "the Materials Project"}, {"formula": "Sr4Al5", "space_group": "P6_3/mmc", "share_of_atoms": 0.03, "formation_energy_eV_per_atom": -0.282, "structure_is_by_analogy": true}], "energy_above_that_mixture_meV_per_atom": -10}, "notes_on_the_results": {"notes": ["The relaxed crystal is itself among the listed phases, one built by analogy with a form of Sr₁₄Al₈Ge₃.", "The magnetic order is undecided, since the lowest states are too close to rank with confidence. DFT often gives a metal weak moments that the real one lacks, so this one's may not be real."]}, "run_times": {"relaxation_and_ground_state": ["The learned potential PET-MAD, first guess at the structure, which DFT may not use (50 atoms): 11 s on 4 vCPUs (AMD EPYC).", "r²SCAN single point, 13 runs: from 14 s (50 atoms, 25 k-points, light settings) to 7.6 min (50 atoms, 4×4×4 k-mesh, spin-polarised) on 16 vCPUs, summing to 22 min.", "r²SCAN relaxation, 3 runs (50 atoms, 25 k-points, 5 steps): from 50 s to 86 s (spin-polarised) on 16 vCPUs (Intel Xeon), summing to 3.7 min.", "r²SCAN single point with band energies (50 atoms, 4×4×4 k-mesh, bands at 144 k-points, spin-polarised): 10 min on 16 vCPUs (AMD EPYC).", "r²SCAN single point with density of states (50 atoms, 16 k-points, 128-point k-mesh for the density of states, spin-polarised): 4.8 min on 16 vCPUs (Intel Xeon).", "r²SCAN+SOC single point with density of states (50 atoms, 16 k-points, 128-point k-mesh for the density of states): 25 min on 16 vCPUs (Intel Xeon).", "Together these used 17 vCPU-hours."]}}